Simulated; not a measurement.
{"formula": "RbCuBr2F", "space_group": "P2_1/m", "property": "magnetic ground state among collinear orders", "method": {"name": "r²SCAN+rVV10", "program": "dft", "known_error": "On insulators without a U in our tests, it told rightly whether a magnet has a net moment or is an antiferromagnet in 124 of 135, missed measured ordered moments by 0.4 μB on average, and gave an order to 9 of 22 that really have none. Its competing phases and elements may have used any of our builds. Put on one zero, their energies agreed within 0.13 meV per atom in nine of ten, but about one magnetic run in fifty ended in another state."}, "notes": ["The moments are spins alone, and a site's is that within a sphere whose radius is about 0.4 of its atom's shortest bond.", "A label such as Br1 counts that element's sites, in the structure's order.", "Without a U, the gap in r²SCAN+rVV10 of a compound with moments on an open d shell can be several times too narrow."], "caution": "Some of these results are doubtful; see the notes after them.", "values": {"magnetic_order": "antiferromagnetic", "kind_of_order_is_decided_in_this_method": true, "net_moment_μB_per_formula_unit": 0.0, "site_moments_μB": {"Cu": [0.58, -0.58], "Br1": [0.13, -0.13], "Br2": [0.08, -0.08], "F": [0.07, -0.07]}, "list_of_orders": [{"order": "the ground state's order (spins opposed in none of the Cu–Cu pairs at 4.09 Å, all at 5.80 Å and all at 6.45 Å)", "energy_meV_per_magnetic_atom": -4.6}, {"order": "spins opposed in none of the Cu–Cu pairs at 4.09 Å, all at 5.80 Å and none at 6.45 Å", "energy_meV_per_magnetic_atom": -4.5}, {"order": "spins opposed in all of the Cu–Cu pairs at 4.09 Å, all at 5.80 Å and none at 6.45 Å", "energy_meV_per_magnetic_atom": -1.7}, {"order": "spins opposed in all of the Cu–Cu pairs at 4.09 Å, all at 5.80 Å and all at 6.45 Å", "energy_meV_per_magnetic_atom": -1.5}, {"order": "parallel spins", "energy_meV_per_magnetic_atom": 0}]}, "structure": {"cell": {"a": 7.25, "b": 4.322, "c": 8.167, "beta": 106.84}, "sites": [["Rb", "2e", 0.1056, 0.25, 0.3159], ["Cu", "2e", 0.3804, 0.25, 0.7826], ["Br", "2e", 0.6013, 0.25, 0.3714], ["Br", "2e", 0.7025, 0.25, 0.9506], ["F", "2e", 0.1172, 0.25, 0.6868]], "relaxed_in": "r²SCAN+rVV10", "starting_structure": "a calculated one from the Alexandria database"}, "ground_state": {"method": "r²SCAN+rVV10", "program": "dft", "energy_above_hull_meV_per_atom": 52}, "notes_on_the_results": {"notes": ["By their coarse meshes of k-points, the list's energies can be several meV off.", "The crystal's relaxation moved far from the starting structure.", "Spins are parallel out to 4.32 Å, and opposed in all of the Cu–Cu pairs at 5.80 Å and in all at 6.45 Å. The spins form (001) layers 3.4 to 4.4 Å apart, two up and two down.", "This is the lowest state found from 16 collinear starts. The list's distances and energies, per Cu, are from rougher runs with fewer k-points, on the structure relaxed from parallel spins. With the full k-points, and relaxed only where that promised a gain, this state lies 3.6 meV per Cu below parallel spins. Relaxing this order promised next to no gain, so its structure is the one to which the parallel start relaxed. The list leaves out further states, from −0.2 up."]}}